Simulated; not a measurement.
{"series": "Binding of NH₂OH, to give M(II) with 2 × hydroxylamine, at a net charge of +2", "what_changes": "the element M", "about": "These values are gathered from the members' own records, and the series may have further members that aren't given here. A pair of members is compared in the methods that have both. The methods disagree on it if two put it in opposite orders, each by more than any stated margin, and it's otherwise too close to tell if one is within that margin. Signs are counted likewise. A percentage is null where the mean size is within the margin. Agreement between methods doesn't show that they're right.", "quantities": [{"quantity": "log₁₀ K of binding, with 12 outer waters", "methods_and_checks": ["Single points in def2-TZVPD and SMD water, with any CCSD(T) in a local approximation (DLPNO) and near its basis limit, on B3LYP-D4's structures and vibrations of the lowest forms that a learned potential proposed, at 25 °C. Any CCSD(T) has ωB97M-V's outer waters. All methods share their arrangements, which scatter by about 6 kJ/mol a solute, so small differences between members may be chance. Against 553 binding constants that were measured, or follow from measured constants, ωB97M-V's values with 12 outer waters were 2.5 powers of ten off on average (50% of their mean size), with a mean error of +1.8. The other methods' average misses were: PBE0-D3(BJ) 3.3, r²SCAN-D4 2.9, CCSD(T) 2.5 (on 131). Between like-charged cases that differ only in the ion or the ligand, the 2741 changes were off by 67% of their measured mean size, and 92% of the 1754 of a power of ten or more had the right sign. Within one oxidation state, the 2708 changes were off by 67% of their measured mean size, and 92% of the 1736 of a power of ten or more had the right sign. The check of ωB97M-V, whose marks were 2 powers of ten, 50% and 85%, was missed."], "members": [{"member": "Mn", "note": "[Mn(NH₂OH)(H₂O)₅]²⁺ + NH₂OH ⇌ [Mn(NH₂OH)₂(H₂O)₄]²⁺ + H₂O.", "ωB97M-V": 1.2, "PBE0-D3(BJ)": 0.4, "r²SCAN-D4": 0.6}, {"member": "Fe", "note": "[Fe(NH₂OH)(H₂O)₅]²⁺ + NH₂OH ⇌ [Fe(NH₂OH)₂(H₂O)₄]²⁺ + H₂O.", "ωB97M-V": 0.3, "PBE0-D3(BJ)": 2.2, "r²SCAN-D4": 1.4}, {"member": "Co", "note": "[Co(NH₂OH)(H₂O)₅]²⁺ + NH₂OH ⇌ [Co(NH₂OH)₂(H₂O)₄]²⁺ + H₂O.", "ωB97M-V": 3.1, "PBE0-D3(BJ)": 3.4, "r²SCAN-D4": 3.2}, {"member": "Ni", "note": "[Ni(NH₂OH)(H₂O)₅]²⁺ + NH₂OH ⇌ [Ni(NH₂OH)₂(H₂O)₄]²⁺ + H₂O.", "ωB97M-V": 2.0, "PBE0-D3(BJ)": 3.1, "r²SCAN-D4": 2.6}, {"member": "Cu", "note": "[Cu(NH₂OH)(H₂O)₅]²⁺ + NH₂OH ⇌ [Cu(NH₂OH)₂(H₂O)₄]²⁺ + H₂O.", "ωB97M-V": 3.6, "PBE0-D3(BJ)": 3.7, "r²SCAN-D4": 4.0}, {"member": "Zn", "note": "[Zn(NH₂OH)(H₂O)₅]²⁺ + NH₂OH ⇌ [Zn(NH₂OH)₂(H₂O)₄]²⁺ + H₂O. Its record lists a doubt.", "ωB97M-V": 3.8, "PBE0-D3(BJ)": 4.4, "r²SCAN-D4": 4.3, "CCSD(T)": 3.8}, {"member": "Ru", "note": "[Ru(NH₂OH)(H₂O)₅]²⁺ + NH₂OH ⇌ [Ru(NH₂OH)₂(H₂O)₄]²⁺ + H₂O.", "ωB97M-V": 7.2, "PBE0-D3(BJ)": 9.0, "r²SCAN-D4": 9.0, "CCSD(T)": 8.0}, {"member": "Pd", "note": "[Pd(NH₂OH)(H₂O)₃]²⁺ + NH₂OH ⇌ [Pd(NH₂OH)₂(H₂O)₂]²⁺ + H₂O. Its record lists a doubt.", "ωB97M-V": 9.7, "PBE0-D3(BJ)": 10.7, "r²SCAN-D4": 11.0, "CCSD(T)": 10.7}, {"member": "Cd", "note": "[Cd(NH₂OH)(H₂O)₅]²⁺ + NH₂OH ⇌ [Cd(NH₂OH)₂(H₂O)₅]²⁺.", "ωB97M-V": 0.8, "PBE0-D3(BJ)": -0.7, "r²SCAN-D4": 0.4, "CCSD(T)": -0.2}, {"member": "Sn", "note": "[Sn(NH₂OH)(H₂O)₄]²⁺ + NH₂OH ⇌ [Sn(NH₂OH)₂(H₂O)₂]²⁺ + 2 H₂O.", "ωB97M-V": 4.8, "PBE0-D3(BJ)": 7.4, "r²SCAN-D4": 5.7, "CCSD(T)": 5.8}, {"member": "Pt", "note": "[Pt(NH₂OH)(H₂O)₃]²⁺ + NH₂OH ⇌ [Pt(NH₂OH)₂(H₂O)₂]²⁺ + H₂O.", "ωB97M-V": 9.0, "PBE0-D3(BJ)": 9.9, "r²SCAN-D4": 9.6, "CCSD(T)": 10.3}, {"member": "Hg", "note": "[Hg(NH₂OH)(H₂O)₅]²⁺ + NH₂OH ⇌ [Hg(NH₂OH)₂(H₂O)₂]²⁺ + 3 H₂O.", "ωB97M-V": 3.9, "PBE0-D3(BJ)": 6.9, "r²SCAN-D4": 5.7}, {"member": "Pb", "note": "[Pb(NH₂OH)(H₂O)₅]²⁺ + NH₂OH ⇌ [Pb(NH₂OH)₂(H₂O)₄]²⁺ + H₂O.", "ωB97M-V": 0.6, "PBE0-D3(BJ)": 1.5, "r²SCAN-D4": 0.7}], "agreement": {"margin": 0.5, "all methods": {"on_each_member's_sign": {"agree": 10, "disagree": 1, "too_close_to_tell": 2}, "on_each_pair's_order": {"agree": 65, "disagree": 2, "too_close_to_tell": 11}}, "PBE0-D3(BJ) against ωB97M-V": {"on_each_member's_sign": {"agree": 10, "disagree": 1, "too_close_to_tell": 2}, "on_each_pair's_order": {"agree": 66, "disagree": 2, "too_close_to_tell": 10}, "mean_difference": 0.915, "mean_absolute_difference_as_percent_of_the_mean_size": 33.0, "mean_absolute_difference_in_changes_between_members_as_percent_of_their_mean_size": 40.8}, "r²SCAN-D4 against ωB97M-V": {"on_each_member's_sign": {"agree": 11, "disagree": 0, "too_close_to_tell": 2}, "on_each_pair's_order": {"agree": 67, "disagree": 1, "too_close_to_tell": 10}, "mean_difference": 0.631, "mean_absolute_difference_as_percent_of_the_mean_size": 20.4, "mean_absolute_difference_in_changes_between_members_as_percent_of_their_mean_size": 24.6}, "CCSD(T) against ωB97M-V": {"on_each_member's_sign": {"agree": 5, "disagree": 0, "too_close_to_tell": 1}, "on_each_pair's_order": {"agree": 14, "disagree": 0, "too_close_to_tell": 1}, "mean_difference": 0.517, "mean_absolute_difference_as_percent_of_the_mean_size": 14.4, "mean_absolute_difference_in_changes_between_members_as_percent_of_their_mean_size": 23.5}}}, {"quantity": "log₁₀ K of binding, with no outer waters", "methods_and_checks": ["Single points in def2-TZVPD and SMD water, with any CCSD(T) in a local approximation (DLPNO) and near its basis limit, on B3LYP-D4's structures and vibrations of the lowest forms that a learned potential proposed, at 25 °C. Each species' form was chosen by ωB97M-V, allowing for outer waters, and so needn't be its lowest without them, or in another method. Against 553 binding constants that were measured, or follow from measured constants, ωB97M-V's values with no outer waters were 9.3 powers of ten off on average (185% of their mean size), with a mean error of +9.3. The other methods' average misses were: PBE0-D3(BJ) 10.0, r²SCAN-D4 10.1, LC-ωPBE-D3(BJ) 10.4, CCSD(T) 9.1 (on 188). Between like-charged cases that differ only in the ion or the ligand, the 2741 changes were off by 121% of their measured mean size, and 93% of the 1754 of a power of ten or more had the right sign. Within one oxidation state, the 2708 changes were off by 120% of their measured mean size, and 93% of the 1736 of a power of ten or more had the right sign. The check of ωB97M-V, whose marks were 2 powers of ten, 50% and 85%, was missed."], "members": [{"member": "Mn", "note": "[Mn(NH₂OH)(H₂O)₅]²⁺ + NH₂OH ⇌ [Mn(NH₂OH)₂(H₂O)₄]²⁺ + H₂O.", "ωB97M-V": 1.6, "PBE0-D3(BJ)": 2.4, "r²SCAN-D4": 2.1, "LC-ωPBE-D3(BJ)": 2.3}, {"member": "Fe", "note": "[Fe(NH₂OH)(H₂O)₅]²⁺ + NH₂OH ⇌ [Fe(NH₂OH)₂(H₂O)₄]²⁺ + H₂O.", "ωB97M-V": 2.8, "PBE0-D3(BJ)": 3.6, "r²SCAN-D4": 3.4, "LC-ωPBE-D3(BJ)": 3.6}, {"member": "Co", "note": "[Co(NH₂OH)(H₂O)₅]²⁺ + NH₂OH ⇌ [Co(NH₂OH)₂(H₂O)₄]²⁺ + H₂O.", "ωB97M-V": 3.2, "PBE0-D3(BJ)": 4.2, "r²SCAN-D4": 3.9, "LC-ωPBE-D3(BJ)": 4.3}, {"member": "Ni", "note": "[Ni(NH₂OH)(H₂O)₅]²⁺ + NH₂OH ⇌ [Ni(NH₂OH)₂(H₂O)₄]²⁺ + H₂O.", "ωB97M-V": 2.6, "PBE0-D3(BJ)": 3.0, "r²SCAN-D4": 3.2, "LC-ωPBE-D3(BJ)": 3.3}, {"member": "Cu", "note": "[Cu(NH₂OH)(H₂O)₅]²⁺ + NH₂OH ⇌ [Cu(NH₂OH)₂(H₂O)₄]²⁺ + H₂O.", "ωB97M-V": 3.8, "PBE0-D3(BJ)": 5.0, "r²SCAN-D4": 5.6, "LC-ωPBE-D3(BJ)": 5.0}, {"member": "Zn", "note": "[Zn(NH₂OH)(H₂O)₅]²⁺ + NH₂OH ⇌ [Zn(NH₂OH)₂(H₂O)₄]²⁺ + H₂O. Its record lists a doubt.", "ωB97M-V": 1.7, "PBE0-D3(BJ)": 2.9, "r²SCAN-D4": 3.0, "LC-ωPBE-D3(BJ)": 2.7, "CCSD(T)": 1.6}, {"member": "Ru", "note": "[Ru(NH₂OH)(H₂O)₅]²⁺ + NH₂OH ⇌ [Ru(NH₂OH)₂(H₂O)₄]²⁺ + H₂O.", "ωB97M-V": 8.1, "PBE0-D3(BJ)": 9.9, "r²SCAN-D4": 10.5, "LC-ωPBE-D3(BJ)": 9.0, "CCSD(T)": 8.8}, {"member": "Pd", "note": "[Pd(NH₂OH)(H₂O)₃]²⁺ + NH₂OH ⇌ [Pd(NH₂OH)₂(H₂O)₂]²⁺ + H₂O. Its record lists a doubt.", "ωB97M-V": 9.3, "PBE0-D3(BJ)": 10.6, "r²SCAN-D4": 10.6, "LC-ωPBE-D3(BJ)": 10.2, "CCSD(T)": 10.3}, {"member": "Cd", "note": "[Cd(NH₂OH)(H₂O)₅]²⁺ + NH₂OH ⇌ [Cd(NH₂OH)₂(H₂O)₅]²⁺.", "ωB97M-V": -0.8, "PBE0-D3(BJ)": 0.3, "r²SCAN-D4": 1.5, "LC-ωPBE-D3(BJ)": -0.6, "CCSD(T)": -1.8}, {"member": "Sn", "note": "[Sn(NH₂OH)(H₂O)₄]²⁺ + NH₂OH ⇌ [Sn(NH₂OH)₂(H₂O)₂]²⁺ + 2 H₂O.", "ωB97M-V": 3.7, "PBE0-D3(BJ)": 4.9, "r²SCAN-D4": 4.7, "LC-ωPBE-D3(BJ)": 5.2, "CCSD(T)": 4.7}, {"member": "Pt", "note": "[Pt(NH₂OH)(H₂O)₃]²⁺ + NH₂OH ⇌ [Pt(NH₂OH)₂(H₂O)₂]²⁺ + H₂O.", "ωB97M-V": 12.0, "PBE0-D3(BJ)": 13.4, "r²SCAN-D4": 13.4, "LC-ωPBE-D3(BJ)": 12.8, "CCSD(T)": 13.3}, {"member": "Hg", "note": "[Hg(NH₂OH)(H₂O)₅]²⁺ + NH₂OH ⇌ [Hg(NH₂OH)₂(H₂O)₃]²⁺ + 2 H₂O.", "ωB97M-V": 7.5, "PBE0-D3(BJ)": 10.3, "r²SCAN-D4": 9.0, "LC-ωPBE-D3(BJ)": 9.7, "CCSD(T)": 10.3}, {"member": "Pb", "note": "[Pb(NH₂OH)(H₂O)₅]²⁺ + NH₂OH ⇌ [Pb(NH₂OH)₂(H₂O)₃]²⁺ + 2 H₂O.", "ωB97M-V": 3.0, "PBE0-D3(BJ)": 4.3, "r²SCAN-D4": 3.4, "LC-ωPBE-D3(BJ)": 4.3, "CCSD(T)": 3.5}], "agreement": {"margin": 0.5, "all methods": {"on_each_member's_sign": {"agree": 12, "disagree": 1}, "on_each_pair's_order": {"agree": 64, "disagree": 1, "too_close_to_tell": 13}}, "PBE0-D3(BJ) against ωB97M-V": {"on_each_member's_sign": {"agree": 12, "disagree": 0, "too_close_to_tell": 1}, "on_each_pair's_order": {"agree": 67, "disagree": 0, "too_close_to_tell": 11}, "mean_difference": 1.25, "mean_absolute_difference_as_percent_of_the_mean_size": 27.1, "mean_absolute_difference_in_changes_between_members_as_percent_of_their_mean_size": 14.6}, "r²SCAN-D4 against ωB97M-V": {"on_each_member's_sign": {"agree": 12, "disagree": 1}, "on_each_pair's_order": {"agree": 66, "disagree": 0, "too_close_to_tell": 12}, "mean_difference": 1.22, "mean_absolute_difference_as_percent_of_the_mean_size": 26.3, "mean_absolute_difference_in_changes_between_members_as_percent_of_their_mean_size": 19.1}, "LC-ωPBE-D3(BJ) against ωB97M-V": {"on_each_member's_sign": {"agree": 13, "disagree": 0}, "on_each_pair's_order": {"agree": 68, "disagree": 1, "too_close_to_tell": 9}, "mean_difference": 1.02, "mean_absolute_difference_as_percent_of_the_mean_size": 22.1, "mean_absolute_difference_in_changes_between_members_as_percent_of_their_mean_size": 12.8}, "CCSD(T) against ωB97M-V": {"on_each_member's_sign": {"agree": 8, "disagree": 0}, "on_each_pair's_order": {"agree": 26, "disagree": 1, "too_close_to_tell": 1}, "mean_difference": 0.775, "mean_absolute_difference_as_percent_of_the_mean_size": 18.2, "mean_absolute_difference_in_changes_between_members_as_percent_of_their_mean_size": 24.1}}}, {"quantity": "the product's shortest bond from the centre to that ligand, in Å", "methods_and_checks": ["B3LYP-D4 in C-PCM water, with no outer waters. Each species' form was chosen by ωB97M-V, allowing for outer waters, and so needn't be its lowest without them, or in another method."], "members": [{"member": "Mn", "note": "In [Mn(NH₂OH)₂(H₂O)₄]²⁺.", "B3LYP-D4": 2.155}, {"member": "Fe", "note": "In [Fe(NH₂OH)₂(H₂O)₄]²⁺.", "B3LYP-D4": 2.066}, {"member": "Co", "note": "In [Co(NH₂OH)₂(H₂O)₄]²⁺.", "B3LYP-D4": 2.042}, {"member": "Ni", "note": "In [Ni(NH₂OH)₂(H₂O)₄]²⁺.", "B3LYP-D4": 2.092}, {"member": "Cu", "note": "In [Cu(NH₂OH)₂(H₂O)₄]²⁺.", "B3LYP-D4": 1.987}, {"member": "Zn", "note": "In [Zn(NH₂OH)₂(H₂O)₄]²⁺.", "B3LYP-D4": 2.083}, {"member": "Ru", "note": "In [Ru(NH₂OH)₂(H₂O)₄]²⁺.", "B3LYP-D4": 2.06}, {"member": "Pd", "note": "In [Pd(NH₂OH)₂(H₂O)₂]²⁺.", "B3LYP-D4": 2.017}, {"member": "Cd", "note": "In [Cd(NH₂OH)₂(H₂O)₅]²⁺.", "B3LYP-D4": 2.326}, {"member": "Sn", "note": "In [Sn(NH₂OH)₂(H₂O)₂]²⁺.", "B3LYP-D4": 2.177}, {"member": "Pt", "note": "In [Pt(NH₂OH)₂(H₂O)₂]²⁺.", "B3LYP-D4": 2.021}, {"member": "Hg", "note": "In [Hg(NH₂OH)₂(H₂O)₃]²⁺.", "B3LYP-D4": 2.152}, {"member": "Pb", "note": "In [Pb(NH₂OH)₂(H₂O)₃]²⁺.", "B3LYP-D4": 2.384}]}]}